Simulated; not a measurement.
{"formula": "La3CuO", "space_group": "Pnma", "property": "relaxed structure and formation energy", "method": {"name": "r²SCAN", "program": "dft", "known_error": "On compounds other than oxides and halides in our tests, it missed measured formation enthalpies by 0.06 eV per atom and volumes by 1.6% on average. Its competing phases and elements may have used one too. Put on one zero, their energies agreed within 0.13 meV per atom in nine of ten, but about one magnetic run in fifty ended in another state."}, "notes": ["A learned potential took the relaxation's first steps, and DFT finished it. No distortion of lower symmetry was looked for, except any that an order of spins or orbitals brings, so the crystal may be unstable against one.", "The hull is built from a list of measured and predicted phases of these elements, in the same method. Most of those were relaxed by a learned potential and then loosely by DFT, which in a few left the potential's cell as it was.", "In our tests the cohesive energies of 22 transition metals missed by 0.4 eV per atom on average, and a compound carries its elements' errors in proportion.", "The states at the Fermi level are averaged over about 0.1 eV.", "A label such as La1 counts that element's sites, in the structure's order.", "The formation energy is relative to double hcp La, fcc Cu and O₂ molecules.", "Our list of phases has no other structure of this formula, so none was compared."], "values": {"formation_energy_eV_per_atom": -1.285, "energy_above_hull_meV_per_atom": 12, "cohesive_energy_eV_per_atom": 4.99, "band_gap_eV": 0.0, "states_at_fermi_level_per_eV_per_atom": 0.63, "unenhanced_sommerfeld_coefficient_mJ_per_K2_per_mol_of_atoms": 1.48, "density_g_per_cm3": 6.74, "volume_Å3_per_atom": 24.44, "magnetic_order": "none", "dimensions_of_bonding": 3, "is_polar": false, "nearest_neighbours_Å": {"La–O": 2.58, "La–Cu": 2.96}, "neighbours": {"La1": "2 O at 2.67 Å (143° apart), 2 Cu at 2.96 and 3.11 Å and 10 La at 3.69 to 3.98 Å [1 more Cu at 3.89 Å]", "La2": "2 O at 2.58 Å (146° apart), 3 Cu (1 at 2.99, 1 at 3.02 and 1 at 3.62 Å) and 9 La at 3.60 to 3.91 Å", "Cu": "8 La (6 at 2.96 to 3.11 and 2 at 3.62 Å)", "O": "6 La (4 at 2.58 and 2 at 2.67 Å) [OLa₆ octahedron]"}, "lowest_mixture_of_other_formulas": [{"formula": "La2Cu", "space_group": "Pnma", "share_of_atoms": 0.6, "formation_energy_eV_per_atom": -0.115, "structure_is_by_analogy": true}, {"formula": "La2O3", "space_group": "P-3m1", "share_of_atoms": 0.333, "formation_energy_eV_per_atom": -3.683, "structure_is_from": "the Materials Project"}, {"formula": "La", "share_of_atoms": 0.067}], "energy_above_that_mixture_meV_per_atom": 12}, "structure": {"cell": {"a": 7.235, "b": 10.101, "c": 6.687}, "sites": [["La", "4c", 0.0221, 0.25, 0.1258], ["La", "8d", 0.2025, 0.0562, 0.6948], ["Cu", "4c", 0.419, 0.25, 0.9456], ["O", "4a", 0, 0, 0]], "relaxed_in": "r²SCAN", "before_relaxation": {"source": "a guess, made by putting other elements into another crystal's structure, and relaxing or resizing it with learned potentials", "space_group": "Pnma", "cell": {"a": 7.227, "b": 9.936, "c": 6.586}, "sites": [["La", "4c", 0.0268, 0.25, 0.1162], ["La", "8d", 0.1888, 0.0535, 0.6826], ["Cu", "4c", 0.4057, 0.25, 0.9511], ["O", "4a", 0, 0, 0]]}}, "notes_on_the_results": {"notes": ["No lower state came from starting with parallel spins. The first, coarse run had moments, which died in the relaxation."]}, "run_times": {"relaxation_and_ground_state": ["The learned potential PET-MAD, first guess at the structure, which DFT may not use (20 atoms): 22 s on 4 vCPUs (Intel Xeon).", "r²SCAN single point, 2 runs (20 atoms): 31 s (72 k-points, light settings) and 1.7 min (24 k-points, spin-polarised) on 4 vCPUs (AMD EPYC).", "r²SCAN single point, 3 runs (20 atoms): from 26 s (200 k-points) to 31 s (72 k-points, spin-polarised, light settings) on 16 vCPUs (AMD EPYC), summing to 87 s.", "r²SCAN relaxation (20 atoms, 90 k-points, spin-polarised, 7 steps): 1.8 min on 16 vCPUs (AMD EPYC).", "r²SCAN single point with band energies (20 atoms, 96 k-points, bands at 114 k-points): 52 s on 16 vCPUs (AMD EPYC).", "Together these used 76 vCPU-minutes."]}}